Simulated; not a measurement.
{"formula": "FeS2", "space_group": "Pa-3", "property": "the band gap in the modified Becke–Johnson potential, a semilocal stand-in for a hybrid", "method": {"name": "the mBJ potential, starting from the crystal as relaxed in r²SCAN", "program": "VASP 6.6.1", "run_in": "mBJ", "in_general": "Tran and Blaha's potential (2009) is made for gaps. It is self-consistent on the ground state's structure and magnetic order, without spin–orbit coupling. In our tests against measured gaps, it erred by 0.2 eV without bias for 29 common s–p semiconductors, where r²SCAN was 0.55 too low. mBJ averaged 0.7 too low for wide-gap insulators, 0.4 for empty d shells and 1.3 for copper(I). Open d shells can be far off. VASP gives the potential and its levels, and our own scripts find the band edges.", "caveats": ["The authors of mBJ fitted its two parameters to the measured band gaps of 23 solids, and this crystal may have been among them."]}, "values": {"band_gap_in_mBJ_in_eV": 1.46, "excess_of_the_least_direct_gap_over_the_band_gap_in_mBJ_in_eV": 0.02}, "structure": {"cell": {"a": 5.403}, "sites": [["Fe", "4a", 0, 0, 0], ["S", "8c", 0.385, 0.385, 0.385]], "relaxed_in": "r²SCAN", "starting_structure": "a measured one from the Crystallography Open Database"}, "notes_on_the_results": {"notes": ["Band gap in mBJ, by VASP, on the structure that r²SCAN gave: 1.46 eV, indirect, from X to Γ. The least direct gap is 1.48 eV, at Γ.", "The potential's strength c, which follows from the cell's mean of |∇ρ|/ρ, is 1.23. Becke and Johnson's own potential has c = 1.", "Band gap in r²SCAN itself, by our DFT code in the ground state: 0.91 eV, indirect, from a point near k = (0.45, 0, 0) to Γ. Here k is in the reciprocal axes of the conventional cell."]}, "run_times": {"this_calculation": ["VASP, mBJ ground state and band-edge search (12 atoms, 108 k-points): 3.9 min on 16 vCPUs (AMD EPYC)."]}}